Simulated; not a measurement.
{"formula": "LiSiBO4", "space_group": "I-4", "property": "Seebeck coefficient against doping and temperature", "of": {"carriers": "holes"}, "method": {"name": "Boltzmann equation at a constant relaxation time, on r²SCAN's bands with spin–orbit coupling", "program": "The DFT code and BoltzTraP2 26.3.1", "known_error": "In our only tests with gaps over 1 eV in r²SCAN, on three oxides and TiCoSb, whose gaps reach 2.2 eV, it fell short of all 14 measured coefficients, typically by a third."}, "notes": ["BoltzTraP2 interpolated the bands from 190 k-points that symmetry leaves distinct, and misses further points near the edges by about 1 meV.", "Each mass is that of one parabolic band with as many holes and the same conductivity or Seebeck coefficient.", "The values without an axis are for grains of all orientations side by side.", "While one sign of carrier conducts, the coefficient depends on how the relaxation time changes with energy, and not on its length. The second set of values has scattering in proportion to the density of states, which in doped crystals missed measurements by more, nearly always falling short, and sometimes had the wrong sign.", "Doping only moves the Fermi level in the static crystal's bands, which is crude at 10²¹ per cm³. Phonon drag and polarons are left out, and whether the crystal can be so doped or so heated isn't calculated.", "The remaining notes are on the crystal's structure and ground state.", "The gap in r²SCAN is typically 20 to 30% too narrow, by our tests."], "caution": "Some of these results are doubtful; see the notes after them.", "values": {"net_doping_per_cm3": [1e+18, 1e+19, 1e+20, 1e+21], "seebeck_coefficient_microvolt_per_K": {"300 K": [760, 562, 366, 187], "600 K": [857, 659, 461, 266], "900 K": [893, 695, 496, 298]}, "seebeck_coefficient_with_scattering_by_density_of_states_microvolt_per_K": {"300 K": [678, 480, 284, 104], "600 K": [788, 590, 392, 201], "900 K": [850, 652, 454, 259]}, "seebeck_coefficient_by_axis_microvolt_per_K": {"a": {"300 K": [766, 568, 372, 193], "600 K": [861, 663, 465, 270], "900 K": [895, 697, 499, 301]}, "c": {"300 K": [747, 548, 352, 173], "600 K": [847, 649, 451, 257], "900 K": [886, 688, 490, 292]}}, "conductivity_over_relaxation_time_1e18_per_ohm_m_s": {"300 K": [0.0094, 0.094, 0.93, 8.4], "600 K": [0.0062, 0.062, 0.62, 5.9], "900 K": [0.0046, 0.046, 0.46, 4.5]}, "conductivity_over_relaxation_time_by_axis_1e18_per_ohm_m_s": {"a": {"300 K": [0.0096, 0.096, 0.95, 8.8], "600 K": [0.0066, 0.066, 0.65, 6.3], "900 K": [0.005, 0.05, 0.5, 4.8]}, "c": {"300 K": [0.0091, 0.091, 0.89, 7.8], "600 K": [0.0054, 0.054, 0.54, 5.0], "900 K": [0.0039, 0.039, 0.39, 3.7]}}, "fermi_level_below_the_valence_band_top_eV": {"300 K": [-0.16, -0.1, -0.04, 0.03], "600 K": [-0.4, -0.28, -0.16, -0.04], "900 K": [-0.65, -0.48, -0.3, -0.11]}, "conductivity_mass_in_electron_masses": {"300 K": [3.0, 3.0, 3.0, 3.3], "600 K": [4.6, 4.6, 4.6, 4.8], "900 K": [6.1, 6.1, 6.1, 6.3]}, "seebeck_mass_in_electron_masses": {"300 K": [7.9, 7.9, 7.9, 8.5], "600 K": [8.4, 8.4, 8.4, 8.4], "900 K": [7.3, 7.3, 7.3, 7.2]}, "highest_power_factor_over_relaxation_time_1e10_W_per_m_K2_s": {"300 K": 29, "600 K": 42, "900 K": 40}, "doping_at_that_power_factor_per_cm3": {"300 K": 1e+21, "600 K": 1e+21, "900 K": 1e+21}, "seebeck_coefficient_at_that_power_factor_microvolt_per_K": {"300 K": 187, "600 K": 266, "900 K": 298}, "gap_of_these_bands_eV": 7.4}, "structure": {"cell": {"a": 4.391, "c": 6.829}, "sites": [["Li", "2a", 0, 0, 0], ["Si", "2b", 0, 0, 0.5], ["B", "2c", 0, 0.5, 0.25], ["O", "8g", 0.1552, 0.2719, 0.3719]], "relaxed_in": "r²SCAN", "starting_structure": "a calculated one from the Materials Project"}, "ground_state": {"method": "r²SCAN", "program": "dft", "energy_above_hull_meV_per_atom": 0, "magnetic_order": "none"}, "notes_on_the_results": {"notes": ["The bands have a gap of 7.40 eV, against a gap of 7.40 eV without spin–orbit coupling.", "Within 0.3 eV of their top, the valence bands have maxima at the zone-boundary point k = (0.5, 0, 0.5) (4 valleys) and at the zone-boundary point k = (0, 0, 1) (one valley, shared by 3 bands of one spin, 0.10 eV lower). Here k is in the reciprocal axes of the conventional cell. Valleys with a barrier of under 15 meV between them count as one. Where the coupling parts the spins, a valley that is named for a point may lie beside it.", "The highest power factor is sought among the dopings of 10¹⁷ to 10²¹ per cm³ that give the coefficient the carriers' own sign, and leave the Fermi level within 0.5 eV of the gap. At 300, 600 and 900 K it is still rising at one of those limits."]}, "run_times": {"this_property": ["r²SCAN+SOC single point with band energies, 2 runs (7 atoms, 128 k-points): 6 s (bands at 87 k-points) and 6 s (bands at 128 k-points) on 16 vCPUs (AMD EPYC).", "r²SCAN+SOC single point with band energies (7 atoms, 128 k-points, bands at 15 k-points): 10 s on 4 vCPUs (Intel Xeon).", "BoltzTraP2, band interpolation and Boltzmann transport (7 atoms, 12 bands, 190 irreducible k-points): 13 s on 4 vCPUs (AMD EPYC).", "BoltzTraP2, band interpolation and search for valleys (7 atoms, 12 bands, 190 irreducible k-points): 6 s on 4 vCPUs (AMD EPYC).", "Together these used 5.1 vCPU-minutes."]}}